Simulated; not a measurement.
{"subject": "A step of wet etching: the Hf–O bond of Hf(OH)F₂–OHf(OH)₃, attacked in water by water, with 3 further water molecules", "context": "The cluster is a free molecule that stands for one site of HfO₂, with no lattice to hold it. A metal starts with at most four neighbours here, fewer than it has in many solids, and so may react far more easily than its film. Its levels include its uptake of water, which is taken to be fast, so they aren't like for like with a nonmetal's. It can take up only the case's own few waters, which it shares with any second metal, so it may still have too few. The etchant is met in rinses and every aqueous bath. Clusters and etchants are crossed systematically, so this needn't be a workable etch, and one step's rate isn't a film's etch rate.", "cluster_smiles": "[OH][Hf]([OH])([OH])[O:2][Hf:1]([OH])([F])[F]", "etchant_smiles": "[OH2:3]", "numbered_atoms": "1 is the centre, 2 leaves it, and 3 or an atom like it attacks. Protons on N, O, S and halogens are free to move, so the names are of the starting forms.", "total_charge": 0, "method": {"search": "A learned potential (OrbMol-v2), with a correction for the solvent that we fitted to DFT, searched at random for the complexes, intermediates and saddles, with protons passing directly or by way of the other molecules. It kept only paths on which the named etchant breaks the named bond, though a water may bind the centre too, and which leave the cluster's other bonds whole. So an attack by another of the molecules, on another bond or on a capping group may be faster. It also left out structures with a further bridge to a metal, which can be much lower. Most of that search ran on a quicker network that we taught to copy the potential, which then refined the lowest. A second search tried more of the waters on each metal, and other ways of sharing them and their protons, at the minima and saddles of the likelier paths, and a third did so again at those that then seemed to decide the barrier. DFT converged those that seemed clearly lower, and ωB97M-V chose among them. B3LYP-D4 binds each of a metal's ligands about 10 kJ/mol more weakly than ωB97M-V. That, and its liking for H₃O⁺, were then allowed for in choosing those forms, the paths and the side wells. All structures are closed shells, so no path by way of radicals, or of the solid's own electrons and holes, was searched.", "structures_and_vibrations": "B3LYP-D4 in PySCF, in a C-PCM continuum of water with SMD's radii (but at least 2 Å for metals), then converged the lowest candidates, followed each saddle downhill to both its ends by relaxations in short steps, and gave the vibrations, by differences of its forces. Its basis is def2-SVP on H to F, and def2-TZVP on heavier atoms without the main groups' f functions, with diffuse functions on N, chalcogens and halogens. Every structure, vibration and energy here is from DFT or beyond. ", "energies": "Final energies are single points by PySCF, in the def2-TZVPD basis with density fitting, in SMD's continuum of water at 25 °C, with SMD18's radii for Br and I and at least 2 Å for each metal. Elements past Kr have def2's scalar-relativistic core potentials, and there is no other relativity, no spin–orbit coupling and no counterpoise correction. The second continuum is C-PCM, with 1.2 times the van der Waals radii (1.32 Å for H, and at least 2.4 Å for metals) and no surface tensions. The values in a vacuum are on the same structures. There most ions with two or more negative charges don't bind their last electrons, which only the basis holds in. CCSD(T) is a composite estimate of its basis limit in a vacuum, with ωB97M-V's solvation energy added: Hartree–Fock in quadruple zeta, MP2's correlation extrapolated from triple and quadruple zeta (both by PySCF), and Psi4's DLPNO-CCSD(T) less its local MP2 in triple zeta, with its normal cut-offs, but for a tight one on pairs and looser ones on triples. The bases are jun-cc-pV(n+d)Z for H, B to F and Al to Cl, cc-pwCVnZ for the d block, and aug-cc-pwCVnZ less its highest diffuse shell for the heavier p block, with core potentials from Cu on. The d block's outer cores and the heavier p block's d shells are correlated, and other cores are frozen. On 14 small reactions of ours, the local approximation was 0.014 eV (0.6% of their mean size) from canonical CCSD(T) on average, and at most 0.04 eV (3%), and bound every complex a little too weakly.", "charges_and_bond_orders": "Charges, Wiberg's bond orders (both in intrinsic atomic orbitals) and frontier levels are ωB97M-V's in SMD. Atoms are numbered by their lines in that point's own structure, and angles are in degrees.", "free_energies": "A free energy adds to each method's energy the zero-point and thermal terms of a rigid rotor and harmonic oscillator, with Grimme's free-rotor entropy for soft modes, at 1 mol/L. Each state is the lowest arrangement that was found for it, with no symmetry number or entropy of conformers, so values are for one bond. Changes of conformer and of hydrogen bonds, the moves of protons away from an intermediate's centre or within the reactants' and products' complexes, and a metal's uptake of water are all taken to be fast.", "barriers_and_rates": "The barrier is the largest rise in free energy along the path, from the separate reactants, their complex, or any intermediate that is reached before that rise's top. B3LYP-D4, with estimated thermal terms, judges which minima off the path are so reached. But where such a minimum seemed deep enough to raise the barrier, and its way in lay within about 30 kJ/mol of that top, ωB97M-V at 25 °C settles it for all methods. Every method's barrier is along the path that is lowest by ωB97M-V, which needn't be its own lowest. Rates are Eyring's, with no tunnelling or recrossing. The continuum is that of pure water at 25 °C at every temperature, which is a rough stand-in for a hot or concentrated bath, and its own entropy is counted in the energy. Bringing molecules together costs a gas's entropy here, so a barrier from the separate reactants probably grows too fast with temperature, by roughly 15 kJ/mol in 100 K, and these rates give no reliable activation energy."}, "known_errors": "These calculations missed their check against measurements, in every method. On 31 measured rates of molecules in water, ωB97M-V's barriers are 13 kJ/mol (17%) off on average, which is over a hundredfold in rate. It orders 49 of 53 clearly different pairs of molecules' rates rightly, but its differences are about as far off as the measured ones are large. Against 19 etch rates of Si, Ge and their compounds, each taken as one site's barrier, it's 27 kJ/mol (30%) off, and orders only 16 of 21 clear pairs rightly, so it doesn't predict selectivities. Its 22 activation energies are 30 kJ/mol (51%) too low on average. No molecule tested an oxidation, fluoride's attack on Si, or any bond of Si or Ge but Si–O, and nothing tested HfO₂, ZrO₂, a low-k film or any III–V compound but AlN. For metals, ωB97M-V's barriers are 15 kJ/mol (29%) too low on average for eight exchanges on dissolved Al and Ga. Against nine etch rates of metals' oxides they are 44 (54%) too low, and order only 8 of 14 clear pairs rightly. In our own tests, three new searches in place of the one, with an earlier and less thorough way of following them up, moved 102 barriers by 4 kJ/mol (6%) on average, 13 of them by over 10, and by at most 26. Converging and vibrating the structures again in a triple-zeta basis on every atom moved 21 smaller cases' barriers by 1.2 kJ/mol (1.4%) on average, and by at most 4. The forces leave out the grid's response. Adding it, on a finer grid, moved 34 structures' free energies by 0.3 kJ/mol on average (0.4% of a typical barrier), and by at most 3.", "separate_reactants": {"about": "The zero of every level is the cluster alone at 1 mol/L, and the etchant together with its waters at 13.8 mol/L, which is pure water's 55.3 shared among such clusters, each in the continuum. Its metal has taken up no more water there, so the other levels include any that it then binds.", "cluster": {"centre": "Hf6", "centre's_charge": 1.98, "centre's_neighbours": [{"atoms": "Hf6–O5", "group": "O(Hf), which leaves", "length_ang": 1.943, "bond_order": 0.97, "charge": -0.85, "hydrogen_bonds_accepted": 0}, {"atoms": "Hf6–O7", "group": "OH", "length_ang": 1.971, "bond_order": 0.9, "charge": -0.88, "hydrogen_bonds_accepted": 0, "angle_from_the_leaving_atom": 102}, {"atoms": "Hf6–F8", "group": "F", "length_ang": 1.971, "bond_order": 0.71, "charge": -0.57, "hydrogen_bonds_accepted": 0, "angle_from_the_leaving_atom": 109}, {"atoms": "Hf6–F9", "group": "F", "length_ang": 1.972, "bond_order": 0.71, "charge": -0.57, "hydrogen_bonds_accepted": 0, "angle_from_the_leaving_atom": 110}], "highest_filled_eV": -11.119, "lowest_empty_eV": 0.502, "imaginary_modes_counted_as_real_per_cm": ["1i"]}, "etchant_with_its_waters": {"molecules": "4 H₂O", "highest_filled_eV": -11.552}}, "mechanism": "hydrolysis, in which the metal's uptake of water isn't counted as a step of its own", "lowest_path_found": [{"point": "the reactants' complex", "molecules": "Hf₂H₁₂O₉F₂", "free_energy_at_25_C_kJ_per_mol": {"ωB97M-V": -134.4, "PBE0-D3(BJ)": -102.1, "r²SCAN-D4": -123.1, "LC-ωPBE-D3(BJ)": -130.1, "ωB97M-V in C-PCM": -185.8}, "energy_without_thermal_terms_by_ωB97M-V_kJ_per_mol": -185.9, "centre": "Hf6", "centre's_charge": 1.8, "centre's_neighbours": [{"atoms": "Hf6–O5", "group": "OH(Hf), which leaves", "length_ang": 2.177, "bond_order": 0.46, "charge": -0.82, "hydrogen_bonds_accepted": 0}, {"atoms": "Hf6–O7", "group": "OH", "length_ang": 2.012, "bond_order": 0.83, "charge": -0.88, "hydrogen_bonds_accepted": 0, "angle_from_the_leaving_atom": 95}, {"atoms": "Hf6–F8", "group": "F", "length_ang": 2.007, "bond_order": 0.65, "charge": -0.6, "hydrogen_bonds_accepted": 0, "angle_from_the_leaving_atom": 167}, {"atoms": "Hf6–F9", "group": "F", "length_ang": 2.021, "bond_order": 0.63, "charge": -0.61, "hydrogen_bonds_accepted": 0, "angle_from_the_leaving_atom": 90}, {"atoms": "Hf6–O10", "group": "OH₂", "length_ang": 2.304, "bond_order": 0.32, "charge": -0.73, "hydrogen_bonds_accepted": 0, "angle_from_the_leaving_atom": 83}, {"atoms": "Hf6–O11", "group": "OH", "length_ang": 2.083, "bond_order": 0.63, "charge": -0.86, "hydrogen_bonds_accepted": 1, "angle_from_the_leaving_atom": 85}]}, {"point": "saddle 1", "what": "Between the two ends of its descents, Hf6–O5 breaks.", "unstable_mode_per_cm": "93i", "that_mode_mostly_changes": ["O5–Hf6"], "free_energy_at_25_C_kJ_per_mol": {"ωB97M-V": -71.6, "PBE0-D3(BJ)": -47.1, "r²SCAN-D4": -67.5, "LC-ωPBE-D3(BJ)": -68.0, "ωB97M-V in C-PCM": -112.7}, "energy_without_thermal_terms_by_ωB97M-V_kJ_per_mol": -124.9, "centre": "Hf6", "centre's_charge": 1.85, "centre's_neighbours": [{"atoms": "Hf6–O5", "group": "OH(Hf), which leaves", "length_ang": 3.226, "bond_order": 0.06, "charge": -0.84, "hydrogen_bonds_accepted": 0}, {"atoms": "Hf6–O7", "group": "OH", "length_ang": 2.084, "bond_order": 0.62, "charge": -0.86, "hydrogen_bonds_accepted": 1, "angle_from_the_leaving_atom": 87}, {"atoms": "Hf6–F8", "group": "F", "length_ang": 2.018, "bond_order": 0.64, "charge": -0.61, "hydrogen_bonds_accepted": 0, "angle_from_the_leaving_atom": 80}, {"atoms": "Hf6–F9", "group": "F", "length_ang": 2.012, "bond_order": 0.61, "charge": -0.6, "hydrogen_bonds_accepted": 1, "angle_from_the_leaving_atom": 60}, {"atoms": "Hf6–O10", "group": "OH", "length_ang": 1.99, "bond_order": 0.89, "charge": -0.86, "hydrogen_bonds_accepted": 0, "angle_from_the_leaving_atom": 171}, {"atoms": "Hf6–O11", "group": "OH", "length_ang": 2.069, "bond_order": 0.65, "charge": -0.86, "hydrogen_bonds_accepted": 1, "angle_from_the_leaving_atom": 77}]}, {"point": "the products' complex", "molecules": "HfH₆O₄F₂ + HfH₆O₅", "free_energy_at_25_C_kJ_per_mol": {"ωB97M-V": -88.3, "PBE0-D3(BJ)": -67.8, "r²SCAN-D4": -85.5, "LC-ωPBE-D3(BJ)": -87.9, "ωB97M-V in C-PCM": -137.9}, "energy_without_thermal_terms_by_ωB97M-V_kJ_per_mol": -140.4, "centre": "Hf6", "centre's_charge": 1.8, "centre's_neighbours": [{"atoms": "Hf6–O5", "group": "OH₂(Hf), which leaves", "length_ang": 4.035, "bond_order": 0, "charge": -0.73, "hydrogen_bonds_accepted": 0}, {"atoms": "Hf6–O7", "group": "OH", "length_ang": 1.999, "bond_order": 0.86, "charge": -0.86, "hydrogen_bonds_accepted": 0}, {"atoms": "Hf6–F8", "group": "F", "length_ang": 1.992, "bond_order": 0.68, "charge": -0.58, "hydrogen_bonds_accepted": 0}, {"atoms": "Hf6–F9", "group": "F", "length_ang": 2.019, "bond_order": 0.62, "charge": -0.61, "hydrogen_bonds_accepted": 0}, {"atoms": "Hf6–O10", "group": "OH", "length_ang": 2.083, "bond_order": 0.62, "charge": -0.86, "hydrogen_bonds_accepted": 1}, {"atoms": "Hf6–O11", "group": "OH₂", "length_ang": 2.253, "bond_order": 0.37, "charge": -0.71, "hydrogen_bonds_accepted": 0}, {"atoms": "Hf6–O13", "group": "OH₂", "length_ang": 2.233, "bond_order": 0.39, "charge": -0.72, "hydrogen_bonds_accepted": 0}], "imaginary_modes_counted_as_real_per_cm": ["23i"]}], "barrier": {"at_25_C_kJ_per_mol": {"ωB97M-V": 62.8, "PBE0-D3(BJ)": 55.0, "r²SCAN-D4": 55.6, "LC-ωPBE-D3(BJ)": 62.1, "ωB97M-V in C-PCM": 73.1}, "range_over_the_methods_kJ_per_mol": 18.1, "that_range_as_percent_of_ωB97M-V's_barrier": 29, "by_ωB97M-V_it_runs": "from the reactants' complex to saddle 1", "its_parts_by_ωB97M-V_kJ_per_mol": {"energy_in_a_vacuum": 75.8, "the_continuum": -14.8, "zero_point_energy": -1.0, "thermal_enthalpy": -2.8, "minus_T_times_entropy": 5.6}, "the_same_rise_by_the_structures'_B3LYP-D4_kJ_per_mol": 53.2}, "rates": [{"celsius": 25, "barrier_by_ωB97M-V_kJ_per_mol": 62.8, "log10_of_the_rate_per_second_in_pure_water": {"ωB97M-V": 1.8, "PBE0-D3(BJ)": 3.2, "r²SCAN-D4": 3.0, "LC-ωPBE-D3(BJ)": 1.9, "ωB97M-V in C-PCM": 0.0}}, {"celsius": 80, "barrier_by_ωB97M-V_kJ_per_mol": 63.8, "log10_of_the_rate_per_second_in_pure_water": {"ωB97M-V": 3.4, "PBE0-D3(BJ)": 4.6, "r²SCAN-D4": 4.5, "LC-ωPBE-D3(BJ)": 3.5, "ωB97M-V in C-PCM": 1.9}}, {"celsius": 160, "barrier_by_ωB97M-V_kJ_per_mol": 65.4, "log10_of_the_rate_per_second_in_pure_water": {"ωB97M-V": 5.1, "PBE0-D3(BJ)": 6.0, "r²SCAN-D4": 5.9, "LC-ωPBE-D3(BJ)": 5.2, "ωB97M-V in C-PCM": 3.8}}], "net_reaction": {"about": "That bond's reaction with the neutral reagent, between separate molecules in the continuum with no explicit water, each at 1 mol/L but for water, which is pure. Against eight measured equilibria, ωB97M-V's net reactions are 28 kJ/mol (109%) too favourable for the four in which HF replaces a borate's OH, and 6 (47%) off on average for the rest.", "smiles": "O + [OH][Hf]([OH])([OH])[O][Hf]([OH])([F])[F] >> [OH][Hf]([OH])([F])[F] + [OH][Hf]([OH])([OH])[OH]", "free_energy_at_25_C_kJ_per_mol": {"ωB97M-V": 4.8, "PBE0-D3(BJ)": 6.9, "r²SCAN-D4": 7.0, "LC-ωPBE-D3(BJ)": 3.9, "CCSD(T)": 12.1, "ωB97M-V in C-PCM": -0.6}, "energy_without_thermal_terms_by_ωB97M-V_kJ_per_mol": 40.9}, "starts_in_the_search": 12386, "series": ["M(OH)F₂–OM(OH)₃, in which what changes is the element M", "Hf(OH)F₂–OHf(OH)₃ with each etchant"], "structures_ang": {"the separate cluster": ["O 1.683 0.067 -0.685", "Hf -0.242 -0.059 -1.223", "O -0.786 1.502 -2.319", "O -0.652 -1.761 -2.159", "O -1.192 -0.038 0.526", "Hf -0.588 0.004 2.372", "O 1.368 0.144 2.162", "F -1.040 -1.706 3.243", "F -1.284 1.608 3.284", "H 2.404 -0.442 -1.083", "H -0.493 2.421 -2.253", "H -0.869 -1.860 -3.098", "H 1.692 0.121 1.233"], "the reactants' complex": ["O -1.114 0.201 2.024", "Hf -1.456 0.810 0.105", "O 0.533 1.789 -0.241", "O -2.089 2.673 0.522", "O -0.244 -0.882 -0.526", "Hf 1.645 -1.832 -0.007", "O 2.110 -2.313 -1.904", "F 3.294 -2.538 0.894", "F 0.678 -3.581 0.285", "O 0.958 -1.353 2.140", "O 2.414 0.105 -0.001", "O -1.553 1.216 -2.180", "O -3.235 -0.052 -0.204", "H -1.243 0.793 2.779", "H 0.714 2.630 0.205", "H -1.588 3.491 0.628", "H 2.570 -1.735 -2.528", "H 0.141 -0.753 2.178", "H 0.777 -2.108 2.720", "H 3.149 0.378 0.566", "H 1.355 1.176 -0.127", "H -0.899 1.826 -2.560", "H -2.413 1.475 -2.550", "H -3.820 -0.059 -0.972", "H -0.686 -1.359 -1.247"], "saddle 1": ["O 2.227 2.311 0.993", "Hf 0.479 0.851 1.514", "O 1.549 0.407 3.141", "O -0.602 2.357 2.287", "O -0.832 -0.658 1.559", "Hf -1.495 -1.976 -1.310", "O -0.973 -0.137 -2.142", "F -1.843 -3.569 -0.121", "F -2.923 -0.975 -0.305", "O -2.194 -2.865 -2.946", "O 0.535 -2.315 -1.092", "O 1.716 -0.403 0.129", "O -0.191 1.640 -0.484", "H 2.629 2.796 1.732", "H 2.332 0.801 3.547", "H -1.232 2.925 1.824", "H -0.335 -0.130 -2.871", "H -2.249 -2.415 -3.801", "H 2.069 2.966 0.293", "H 2.353 0.016 -0.469", "H 0.817 -3.165 -0.723", "H 1.271 -1.177 -0.379", "H -0.517 0.947 -1.173", "H -0.829 2.370 -0.482", "H -1.760 -0.602 1.278"], "the products' complex": ["O -1.859 -0.851 0.495", "Hf -1.796 1.159 0.895", "O -0.512 2.217 -0.306", "O -2.263 1.782 2.757", "O 0.157 0.638 1.876", "Hf 2.138 -1.099 -1.180", "O 3.063 -2.741 -0.513", "F 3.775 -0.244 -1.927", "F 1.622 -1.792 -3.005", "O 2.234 0.128 0.501", "O 0.687 0.485 -1.860", "O -3.467 1.642 0.006", "O 0.299 -1.997 -0.288", "H -2.642 -1.214 0.058", "H -0.872 2.928 -0.856", "H -3.157 2.095 2.956", "H 2.768 -3.522 -0.027", "H 0.149 0.044 2.642", "H 2.812 0.904 0.530", "H 0.091 0.314 -2.604", "H 0.244 1.175 -1.266", "H -4.286 1.878 -0.438", "H -0.564 -1.534 0.005", "H 0.375 -2.818 0.222", "H 1.004 0.422 1.326"]}, "run_times": ["search by a learned potential (OrbMol-v2) plus a model of solvation (25 atoms): 651 s on 32 vCPUs (AMD EPYC).", "convergence of saddles, with the descents to their ends, by B3LYP-D4 in C-PCM water, in PySCF, 2 runs (25 atoms): 499 to 1,356 s each on 16 vCPUs (AMD EPYC).", "relaxation of the lowest candidates by B3LYP-D4 in C-PCM water, in PySCF, 3 runs (25 atoms): 338 to 756 s each on 16 vCPUs (AMD EPYC, Intel Xeon).", "search by a learned potential (OrbMol-v2) plus a model of solvation, 5 runs (12 to 25 atoms): 125 to 902 s each on 16 vCPUs (AMD EPYC).", "vibrations by B3LYP-D4 in C-PCM water, in PySCF, 3 runs (25 atoms): 620 to 762 s each on 32 vCPUs (AMD EPYC, Intel Xeon).", "def2-TZVPD single points in PySCF, in four functionals in SMD water, and in ωB97M-V also in C-PCM and a vacuum, 5 runs (25 atoms): 648 to 1,316 s each on 8 vCPUs (AMD EPYC, Intel Xeon).", "relaxation of the lowest candidates by B3LYP-D4 in C-PCM water, in PySCF (13 atoms): 387 s on 8 vCPUs (AMD EPYC).", "vibrations by B3LYP-D4 in C-PCM water, in PySCF (13 atoms): 261 s on 16 vCPUs (AMD EPYC).", "relaxation of the lowest candidates by B3LYP-D4 in C-PCM water, in PySCF, 4 runs (3 to 12 atoms): 17 to 189 s each on 4 vCPUs (AMD EPYC).", "vibrations by B3LYP-D4 in C-PCM water, in PySCF, 4 runs (3 to 12 atoms): 7 to 235 s each on 4 vCPUs (AMD EPYC, Intel Xeon).", "search by a learned potential (OrbMol-v2) plus a model of solvation, 3 runs (3 to 9 atoms): 10 to 290 s each on 4 vCPUs (AMD EPYC).", "def2-TZVPD single points in PySCF, in four functionals in SMD water, and in ωB97M-V also in C-PCM and a vacuum, 5 runs (3 to 13 atoms): 18 to 472 s each on 4 vCPUs (AMD EPYC)."]}